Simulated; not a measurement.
{"formula": "BiGaTeO6", "space_group": "P312", "property": "point defect", "of": {"defect": "F on O's site"}, "method": {"name": "HSE06 supercell at one k-point, with the atoms held where r²SCAN left them after a search in PBEsol, and corrected for its size", "program": "VASP 6.6.1, with our DFT code for the band gap and the permittivities, and pydefect 0.10.1 for the correction", "known_error": "Twenty donors' levels were 0.13 eV from measured ones on average, but the eight deeper than 0.1 eV were 0.3 off and the worst 1.2."}, "notes": ["Charges from +1 to −1 were calculated, in a supercell of 72 atoms whose images lie 10.0 Å apart. There, at one mean-value k-point, away from Γ, VASP relaxed eleven defect structures with PBEsol, and then, with r²SCAN, the best at each charge that the defect held. A relaxation stops, often at its first step in the second functional, once it is predicted to gain under 4 meV more in the first or 8 meV in the second, and that gain is counted. One that runs out of steps may have up to 50 meV left. The size correction (after Kumagai and Oba) uses a static permittivity of 22 to 29 by axis.", "Only the nearest neighbours are listed, so longer bonds may be left out.", "In such a compound of Bi, HSE06's gap may be too wide as well as too narrow, and the levels' depths err with it.", "The remaining notes are on the crystal's structure and ground state.", "With spin–orbit coupling a gap in r²SCAN is usually too narrow, so it needn't be nearer the real one than the gap without."], "values": {"host_band_gap_eV": 3.58, "stable_charges": [1, -1], "transition_levels": [{"charges": "+1/-1", "above_valence_band_eV": 2.19, "below_conduction_band_eV": 1.39}]}, "structure": {"cell": {"a": 5.163, "c": 5.01}, "sites": [["Bi", "1a", 0, 0, 0], ["Ga", "1d", "1/3", "2/3", 0.5], ["Te", "1f", "2/3", "1/3", 0.5], ["O", "6l", 0.3741, 0.0073, 0.2854]], "relaxed_in": "r²SCAN", "starting_structure": "a calculated one from the Open Quantum Materials Database"}, "ground_state": {"method": "r²SCAN", "program": "our DFT code", "energy_above_hull_meV_per_atom": 0, "magnetic_order": "none"}, "notes_on_the_results": {"notes": ["VASP then ran HSE06 on three of the defect's structures and on the perfect cell, with the atoms held. Those are the states that were stable in r²SCAN or might become so, and the hybrid hasn't tested any other charge. The valence-band top is the perfect cell's highest level, moved by r²SCAN's step from its k-point to the true top, and the gap of 3.6 eV is HSE06's by our DFT code. These values leave out spin–orbit coupling, which narrows the ground state's gap by 0.53 eV.", "As the Fermi level rises through the gap, the defect's charge goes from +1 to −1. (+1/−1) lies 2.19 eV above the valence-band top and 1.39 eV below the conduction-band bottom. It takes more than one electron at once (negative U), and there the charge 0 lies 0.36 eV higher.", "Counting from the valence-band top, the study from r²SCAN's energies, in the same gap, has (+1/−1) at 2.19 eV.", "At a charge of +1, it has 1 Te at 2.08 Å, 1 Ga at 2.11 Å, 1 O at 2.50 Å and 1 Bi at 2.56 Å, where O had 1 Te at 1.93 Å, 1 Ga at 1.98 Å, 1 Bi at 2.39 Å and 1 O at 2.53 Å. At a charge of −1, it has 1 Ga at 1.98 Å and 1 Bi at 2.32 Å, where O had 1 Te at 1.93 Å, 1 Ga at 1.98 Å and 1 Bi at 2.39 Å (of which 1 Te is now 2.65 Å away), and lies 0.8 Å off the site.", "The remaining notes are on the crystal's structure and ground state.", "Without spin–orbit coupling, a wide gap in r²SCAN of an oxide of Bi is typically within about 10% of the measured edge of absorption."]}, "run_times": {"this_property": ["Our DFT code, r²SCAN single point (9 atoms, 96 k-points): 7 s on 4 vCPUs (AMD EPYC).", "Our DFT code, HSE06 single point with band energies (9 atoms, 96 k-points, bands at 3 k-points): 39 s on 16 vCPUs (AMD EPYC).", "Our DFT code, r²SCAN single point with band energies (9 atoms, 6×6×6 k-mesh, bands at 4 k-points): 10 s on 4 vCPUs (AMD EPYC).", "Our DFT code, r²SCAN DFPT Γ-point phonons, permittivity and Born charges with their ground state (9 atoms, 96 k-points, further k-points of its own for the field's response): 17 s on 16 vCPUs (AMD EPYC).", "pydefect, finite-size charge corrections, 12 runs: 2 to 3 s each on 4 vCPUs, summing to 29 s.", "Its runs, timed or not, include those on the perfect crystal, and the semilocal search for the defect's structures."]}}